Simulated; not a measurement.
{"formula": "Y2ZrRh3", "space_group": "P-3m1", "property": "Bader charges", "method": {"name": "r²SCAN, with Bader's analysis of the density", "program": "our DFT code", "known_error": "In our tests on over 100 crystals, our DFT code's and VASP's mean charges of an element differed by 0.01 e in the median, and by about 0.3 e at most, in perchlorates, where our DFT code's match a calculation with all the electrons."}, "notes": ["Sites are numbered by element in the order of the structure's list, and are given only where an element's atoms differ by 0.05 e or more.", "A Bader charge is not an oxidation state: in a salt it's usually smaller, and in an alloy it also counts how the atoms share the space.", "Our own script averages the atoms' charges, and gives any maximum of the density on a bond between two like atoms of a non-metal or metalloid to those atoms.", "Electrons between the atoms, as in an electride, count as an atom's unless the density has a maximum there."], "values": {"mean_charges_e": {"Y": 1.61, "Zr": 1.59, "Rh": -1.61}, "charges_of_unlike_sites_e": {"Rh1": -1.72, "Rh2": -1.55}, "mean_basin_volumes_Å3": {"Y": 14.2, "Zr": 14.3, "Rh": 24.2}}, "structure": {"cell": {"a": 4.743, "c": 5.91}, "sites": [["Y", "2d", "1/3", "2/3", 0.3352], ["Zr", "1a", 0, 0, 0], ["Rh", "1b", 0, 0, 0.5], ["Rh", "2d", "1/3", "2/3", 0.8585]], "relaxed_in": "r²SCAN", "starting_structure": "a calculated one from the Alexandria database"}, "ground_state": {"method": "r²SCAN", "program": "our DFT code", "energy_above_hull_meV_per_atom": 34, "magnetic_order": "none"}, "run_times": {"this_property": ["Our DFT code, r²SCAN single point with Bader charges (6 atoms, 972 k-points): 15 s on 4 vCPUs (Intel Xeon)."]}}